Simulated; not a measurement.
{"formula": "SrAc3Fe4O12", "space_group": "Amm2", "property": "orbital make-up of the electronic states", "method": {"name": "r²SCAN+U (U = 2.5 eV on Fe), with Löwdin's projections of the states", "program": "our DFT code", "known_error": "In our tests on eleven compounds of Cr to Ni, VASP's U, which acts on other orbitals than our DFT code's, gave the d states 1 to 9 points more of the valence edge, in one made the lowest empty state another band's, and moved the d states' centre up by up to 0.4 eV and the anion's p down by up to 0.6 in the five where those were compared, while another choice of orbitals often changes a share by 10 to 60% of itself."}, "notes": ["Our DFT code projects the states on free atoms' orbitals, made orthogonal by Löwdin's method, and our own script averages over energy, so counts and shares are approximate.", "A shell's centre is the mean energy of the middle 80% of its filled states, over all its element's atoms, and its marks are the means around their 10% and 90% points. Its count includes its share of the bonds, so a formally empty shell has one too.", "What a shell has below the lowest energy that is counted, as in the 2s bands of N, O and F, is left out, so its count can be short.", "Energies are from the Fermi level, and states are counted down to −12 eV. A shell may have gaps between its marks, so its centre is a mean and needn't be a level. Weight in a distant band can pull a mark far out, and the centre too.", "The U lowers the filled states of the shell that it acts on and raises the empty ones, so these figures depend on its size.", "Densities of states are of both spins, and are converged to about 5%, except beside narrow peaks and in dips. Those at the Fermi level are averaged over about 0.1 eV, so beside a steep edge they take in its tail.", "The rest of the states lies in shells that aren't named, such as most elements' outer s, or in no orbital, as between the atoms. Most metals' empty p shells aren't projected on, so their neighbours' counts and shares take in part of that weight.", "The empty d shell of Sr is projected on for the shares, and not for the counts.", "The d shells of Sr and Ac are wide enough to take in part of the neighbours' states, so their weight in the filled states and at the Fermi level can be too high.", "The f shell of Ac is empty in the free atom, so its count is mixed in from other states, and its weight in the filled states and at the Fermi level depends much on the projection.", "The values leave out spin–orbit coupling.", "The remaining notes are on the crystal's structure and ground state.", "r²SCAN+U can choose the wrong magnetic order, or give one to a crystal that really has none."], "caution": "The crystal's structure or ground state is in some doubt; see the notes after the results.", "structure": {"cell": {"a": 7.88, "b": 7.83, "c": 8.036}, "sites": [["Sr", "2a", 0, 0, 0], ["Fe", "8f", 0.2457, 0.2497, 0.2506], ["Ac", "2a", 0, 0, 0.5008], ["Ac", "2b", 0.5, 0, 0.0001], ["Ac", "2b", 0.5, 0, 0.5013], ["O", "4c", 0.2245, 0, 0.7504], ["O", "4c", 0.2816, 0, 0.2503], ["O", "4d", 0, 0.2199, 0.2504], ["O", "4e", 0.5, 0.2226, 0.7512], ["O", "8f", 0.2527, 0.2456, 0.5006]], "relaxed_in": "r²SCAN+U (U = 2.5 eV on Fe)", "starting_structure": "a guess, made by putting other elements into another crystal's structure, and relaxing or resizing it with learned potentials"}, "values": {"filled_shells": {"Fe 3d": {"electrons_per_atom": 5.6, "centre_eV": -6.0, "lower_mark_eV": -7.3, "upper_mark_eV": -2.1}, "Ac 6d": {"electrons_per_atom": 1.1, "centre_eV": -3.34, "lower_mark_eV": -5.7, "upper_mark_eV": -1.9}, "Ac 5f": {"electrons_per_atom": 0.4, "centre_eV": -3.03, "lower_mark_eV": -5.9, "upper_mark_eV": -1.5}, "O 2p": {"electrons_per_atom": 5.0, "centre_eV": -2.86, "lower_mark_eV": -5.6, "upper_mark_eV": -1.2}}, "states_at_the_fermi_level_per_eV_per_atom": 0.1, "mean_states_per_eV_per_atom_in_ranges_from_the_fermi_level": {"−1.5 to 0 eV": 0.38, "−0.3 to 0 eV": 0.16, "0 to 0.3 eV": 0.077, "0 to 1.5 eV": 0.033}, "shares_at_the_fermi_level_percent": {"O 2p": 70, "Fe 3d": 25, "Ac 5f": 1, "the rest": 4}, "states_at_the_fermi_level_per_eV_per_atom_of_its_element": {"Sr 4d": 0.002, "Fe 3d": 0.12, "Ac 6d": 0.002, "Ac 5f": 0.004, "O 2p": 0.12}}, "ground_state": {"method": "r²SCAN+U", "program": "our DFT code", "energy_above_hull_meV_per_atom": 5, "magnetic_order": "antiferromagnetic", "kind_of_order_is_decided_in_this_method": false}, "notes_on_the_results": {"notes": ["Within 1.5 eV of the Fermi level the density of states, per eV and atom and averaged over about 0.1 eV, is highest (0.91) at −1.35 eV. Within 1.5 eV of the Fermi level it is lowest (0.000) at +1.15 eV.", "The remaining notes are on the crystal's structure and ground state.", "The crystal's relaxation began in space group Pmm2 with 20 atoms in the primitive cell, and didn't keep that symmetry.", "The magnetic order is undecided, since the lowest states are too close to rank with confidence.", "The electrons with a U may settle in several states, and this is the lowest that a search found in this cell.", "The ground state's Fermi level lies about 0.6 eV below a gap of about 1.1 eV, with 2 holes between them for every 40 atoms.", "The crystal comes out as a metal with its U, which suits insulators: a U favours moments, and an order of charges or orbitals that would open a gap can be missed."]}, "run_times": {"this_property": ["Our DFT code, r²SCAN+U single point with density of states, 2 runs (40 atoms, 5×5×5 k-mesh, 10×10×10 k-mesh for the density of states, spin-polarised): 13 to 26 min each on 16 vCPUs.", "Of these, the runs added for the analysis of the shells (methods run: r²SCAN+U) used 3.5 vCPU-hours.", "Of these, the runs added for the analysis of the Fermi level (methods run: r²SCAN+U) used 7.0 vCPU-hours.", "A calculation may also rest on runs that weren't added for it."]}}